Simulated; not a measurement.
{"formula": "FeVO4", "space_group": "P-1", "property": "band gap and magnetic moments under pressure", "method": {"name": "r²SCAN+U (U = 2.5 eV on Fe and 1 eV on V), from cells of slightly less and more volume with the shape and atoms relaxed, at 0 K", "program": "dft", "known_error": "In our tests of r²SCAN on nine mostly stiff crystals without moments, the gap's dE/d ln V was on average 1.0 eV from the measured one and its dE/dP 7 meV per GPa, though a soft crystal's error per GPa can be many times that, and those tests say nothing of a magnet's slopes."}, "notes": ["The remaining notes are on the crystal's structure and ground state.", "In our tests on oxides, the gap in r²SCAN with a U missed measured ones by 0.5 eV on average, and was about as often too wide as too narrow.", "r²SCAN+U can choose the wrong magnetic order, or give one to a crystal that really has none."], "caution": "Some of these results are doubtful; see the notes after them.", "values": {"gap_slope_with_pressure_meV_per_GPa": null, "gap_slope_with_log_volume_eV": null, "least_direct_gap_slope_with_log_volume_eV": 0.08, "log_moment_slope_with_log_volume": 0.06, "hydrostatic_bulk_modulus_GPa": 94.3}, "structure": {"cell": {"a": 6.715, "b": 8.074, "c": 9.352, "alpha": 96.8, "beta": 106.44, "gamma": 101.6}, "sites": [["Fe", "2i", 0.0266, 0.1957, 0.4856], ["Fe", "2i", 0.2431, 0.8067, 0.088], ["Fe", "2i", 0.4673, 0.3899, 0.7113], ["V", "2i", 0.0059, 0.4972, 0.7576], ["V", "2i", 0.2004, 0.1014, 0.8419], ["V", "2i", 0.4772, 0.2004, 0.3718], ["O", "2i", 0.0499, 0.3546, 0.3468], ["O", "2i", 0.0557, 0.2006, 0.9269], ["O", "2i", 0.0551, 0.0294, 0.6472], ["O", "2i", 0.1503, 0.3732, 0.6765], ["O", "2i", 0.1602, 0.5958, 0.9296], ["O", "2i", 0.2365, 0.6325, 0.2352], ["O", "2i", 0.2541, 0.9373, 0.9242], ["O", "2i", 0.2669, 0.7976, 0.5393], ["O", "2i", 0.3519, 0.0149, 0.2482], ["O", "2i", 0.3565, 0.2317, 0.5177], ["O", "2i", 0.4516, 0.2378, 0.8587], ["O", "2i", 0.4734, 0.3717, 0.2805]], "relaxed_in": "r²SCAN+U (U = 2.5 eV on Fe and 1 eV on V)", "starting_structure": "a measured one from the Crystallography Open Database"}, "measured": ["The measured bulk modulus is 80 ± 4 GPa, by x-ray diffraction under pressure, on a single crystal (quoted by Panchal et al., The Journal of Physical Chemistry C, 2025).", "A bulk modulus that is fitted to volumes under pressure depends on how fast the fit lets it rise with pressure, and can be off by several per cent. At room temperature it also tends to lie below its value at 0 K."], "ground_state": {"method": "r²SCAN+U", "program": "dft", "energy_above_hull_meV_per_atom": 0, "band_gap_eV": 2.59, "magnetic_order": "antiferromagnetic"}, "notes_on_the_results": {"notes": ["With 2% less and more volume (steps of 0.02 in ln V), and the shape and atoms relaxed, in the same magnetic order, the pressure changes by +1.86 and −1.91 GPa, which is a bulk modulus of 94.3 GPa. Each 1% of volume changes a by 0.29%, b by 0.28% and c by 0.49%, and the angles too.", "The r²SCAN+U gap changes by −1 meV when squeezed and by −9 meV when stretched. Those make no single slope. The squeezed side alone gives a dE/d ln V of 0.06 eV and the stretched side −0.43, and neither counts as a result.", "The least direct gap changes by −5 meV when squeezed and by −2 meV when stretched, so its dE/d ln V is 0.08 eV and its dE/dP is −0.9 meV per GPa. The two sides differ, so that slope is rough.", "The integral of the spin density's size, which is 0.78 μB per atom, changes by −0.12% when squeezed and by +0.13% when stretched, so d ln m/d ln V is 0.06.", "A slope of under 1 eV in the volume is within the method's error, so even its sign is unsure."]}, "run_times": {"this_property": ["r²SCAN+U relaxation in a fixed cell, 11 runs (36 atoms, 96 k-points, spin-polarised): from 3.3 min (2 steps) to 6.8 min (5 steps) on 16 vCPUs (AMD EPYC), summing to 58 min.", "r²SCAN+U single point with band energies, 3 runs (36 atoms, 96 k-points, bands at 81 k-points, spin-polarised): 2.4 to 3.3 min each on 16 vCPUs (AMD EPYC), summing to 8.5 min.", "Together these used 18 vCPU-hours."]}}